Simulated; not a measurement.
{"material": "amorphous Zn₆₂In₂₀Ga₁₃Sn₅ oxide", "nominal_atomic_percent": {"Ga": 5.87, "In": 9.03, "O": 54.85, "Sn": 2.26, "Zn": 27.99}, "how_its_cells_were_made": "The learned potential PET-MAD-S 1.6 cooled 6 melts of about 101 atoms (starting temperature 2700 to 3400 K) at 60 to 75 K/ps, with its pressure corrected to DFT's, to 45% of their starting temperature, and then to 300 K in a few ps. VASP, in r²SCAN+rVV10 without spin, then relaxed each glass's atoms and volume at 0 K. Springs kept the hot anions from pairing. So fast a quench leaves more disorder than a real glass has, and the composition may really crystallise or unmix.", "cell": "Number 1 of 6. One cell's values scatter about the glass's.", "atoms_in_the_cell": {"Ga": 6, "In": 10, "O": 57, "Sn": 2, "Zn": 29}, "structure": {"method": "A learned potential's quench, last relaxed in r²SCAN+rVV10 by our DFT code.", "cubic_cell_side_angstrom": 10.887, "positions_angstrom": {"Ga": [[9.82, 1.39, 4.77], [1.35, 0.49, 10.38], [4.75, 3.29, 7.51], [0.41, 5.22, 1.01], [1.75, 0.07, 4.43], [0.07, 4.01, 3.92]], "In": [[5.23, 5.45, 10.04], [1.16, 9.27, 7.49], [8.69, 7.84, 7.88], [0.25, 5.66, 8.58], [4.21, 1.91, 4.46], [5.68, 7.32, 5.13], [7.19, 8.8, 0.46], [5.72, 0.12, 8.81], [10.53, 8.38, 10.52], [8.68, 6.03, 5.14]], "O": [[9.89, 9.38, 6.98], [0.36, 10.66, 8.88], [6.2, 9.04, 4.21], [4.37, 3.89, 3.75], [6.03, 1.96, 7.57], [1.15, 8.25, 5.57], [10.05, 2.48, 3.28], [8.03, 4.28, 6.14], [3.84, 6.79, 3.68], [7.31, 10.45, 7.49], [0.42, 1.68, 0.64], [1.46, 4.98, 4.78], [5.33, 8.92, 1.51], [5.93, 9.14, 9.77], [0.04, 2.94, 5.6], [1.5, 5.13, 10.37], [6.88, 3.62, 1.96], [1.92, 1.9, 9.25], [9.02, 1.36, 6.59], [5.03, 0.23, 5.51], [0.02, 7.0, 1.22], [7.83, 6.8, 1.08], [5.18, 4.93, 6.66], [9.63, 5.25, 3.42], [10.43, 3.75, 8.51], [3.34, 2.58, 6.49], [0.42, 9.96, 0.72], [7.24, 7.04, 6.66], [5.01, 5.58, 1.19], [3.37, 2.84, 0.99], [2.78, 9.71, 3.44], [6.39, 2.39, 4.71], [8.33, 1.37, 1.55], [10.05, 6.42, 6.77], [9.54, 6.72, 9.49], [5.09, 0.98, 2.65], [3.99, 7.9, 6.23], [2.24, 1.67, 3.73], [1.09, 7.8, 8.98], [10.82, 10.76, 4.28], [8.81, 9.28, 9.55], [2.89, 7.94, 0.72], [8.7, 9.39, 1.75], [8.94, 1.47, 9.56], [9.75, 4.25, 0.53], [2.95, 10.69, 0.26], [2.14, 10.71, 6.24], [7.1, 5.08, 9.37], [4.11, 6.91, 9.16], [1.97, 5.41, 7.34], [9.07, 7.93, 4.17], [5.72, 1.29, 10.48], [1.28, 4.3, 2.35], [6.76, 5.89, 4.08], [8.1, 0.42, 4.35], [3.76, 10.44, 8.33], [4.22, 3.9, 9.13]], "Sn": [[6.93, 0.93, 6.0], [9.24, 0.02, 8.25]], "Zn": [[2.45, 6.86, 10.11], [2.89, 5.07, 3.5], [6.96, 1.62, 2.92], [2.68, 1.12, 7.71], [7.49, 1.66, 10.77], [9.84, 0.2, 1.43], [0.91, 6.39, 5.9], [6.79, 5.58, 2.17], [8.49, 5.51, 10.59], [4.33, 7.28, 1.88], [7.92, 9.48, 3.55], [4.29, 1.1, 0.84], [1.7, 2.38, 1.97], [2.78, 8.07, 4.57], [2.08, 9.45, 1.62], [4.94, 9.99, 3.13], [8.84, 3.32, 2.02], [9.38, 7.19, 2.38], [1.73, 3.68, 6.33], [4.89, 3.66, 1.85], [4.1, 9.81, 6.53], [10.39, 2.73, 10.11], [7.03, 5.19, 7.5], [2.64, 3.44, 10.14], [9.46, 3.3, 6.97], [6.08, 4.26, 4.88], [10.29, 9.05, 5.05], [4.18, 9.12, 10.56], [3.73, 6.26, 7.39]]}}, "density": {"method": "The volume that VASP's r²SCAN+rVV10 gave after the learned potential's quench.", "known_error": "It was 4% from the measured density (root mean square) in 45 oxide glasses and dense films.", "g_per_cm3": 5.94}, "thermal_conductivity": {"method": "Calculated by the harmonic theory of Allen and Feldman, in r²SCAN+rVV10 without spin, by our plane-wave PAW DFT code. That relaxed the cell's atoms again at its volume, to 0.003 eV/Å, and found its force constants by perturbation theory, at 500 eV and Γ. They were interpolated to 4×4×4 wavevectors, with the long-ranged forces of the Born charges. A mode's diffusivity sums its couplings to the others by the heat flux, and we gave that sum's delta function a Gaussian's standard deviation of 0.94 meV, which is four spacings of the lower half of the modes. The modes have Bose–Einstein statistics, and the structure is frozen at every temperature. Anharmonicity, the long free paths of sound waves, any electrons' heat and a film's interfaces are left out.", "known_error": "It usually reads low, and it failed its check on films. For about 55 bulk oxide glasses at room temperature, it gave a median 0.8 of the measured value, and 0.65 to 1.1 for eight in ten. About a quarter of those were measured as diffusivities, which we multiplied by our own heat capacities. For 19 oxide and nitride films the median was 0.8 too, but that range was 0.5 to 1.6, and it predicted the changes between one laboratory's films no better than assuming none. In–Zn and In–Ga–Zn oxides read 0.45 to 0.75, and no oxide of Hf or Zr could be checked. Other temperatures are nearly unchecked, and the cold values can be much lower still, as Si₃N₄'s was at 100 K.", "at_300_k_w_per_m_k": 0.746, "along_x_y_and_z_at_300_k_w_per_m_k": [0.745, 0.752, 0.741], "by_temperature_w_per_m_k": {"100 K": 0.448, "150 K": 0.569, "200 K": 0.651, "250 K": 0.707, "300 K": 0.746, "400 K": 0.792, "500 K": 0.817, "600 K": 0.832}}, "dielectric_response": {"method": "Perturbation theory in r²SCAN+rVV10 by our DFT code, on a shifted 2×2×2 mesh, with the ions' part from the harmonic modes at Γ. One soft mode can dominate that part in a cell.", "known_error": "These weren't themselves checked against measurements. In 356 oxide cells both constants were a median 2% above those of a method in VASP, whose static constant erred by about 25% against measured oxides. That one was 1.6 to 1.8 times too high for five of nine films with much La or Zr, and only 0.4 to 0.6 of the four highest measured constants, those of Nb₂O₅, SrTa₂O₆, LaLuO₃ and a bismuth borate.", "electronic_dielectric_constant": 4.27, "static_dielectric_constant": 13.5, "mean_born_charges_e": {"Ga": 2.93, "In": 3.11, "O": -2.07, "Sn": 3.99, "Zn": 2.12}}, "run_times": ["r²SCAN+rVV10 relaxation, perturbation theory with a field and Allen–Feldman sums in our DFT code (104 atoms): 748 s on 16 vCPUs (AMD EPYC)."]}